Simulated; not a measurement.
{"material": "amorphous Ga₀.₅La₀.₅O₁.₀₉N₀.₂₇ on 4H-SiC", "family": "amorphous insulators on GaN and silicon carbide", "design": {"channel": "4H-SiC", "host": "Ga", "guest": "La", "share": 0.5, "nitrogen": 0.2}, "what": "one periodic stack of amorphous Ga₀.₅La₀.₅O₁.₀₉N₀.₂₇ and 4H-SiC(0001), with two interfaces", "formula": "Ga21La21C120H24N14O54Si120", "method": "Quenched from the melt with the learned potential PET-MAD, and partly relaxed in r²SCAN with the channel's inner planes held. The barriers use this stack's line-up, HSE06 edges for the channel, and dielectric-dependent PBE0 edges for the vibrating glass. The channel is two mirrored halves, whose backs are capped with hydrogen and face each other across a gap.", "check_against_measurements": {"summary": "Barriers for holes were compared with 18 photoemission values from three groups, mostly of simple oxides on GaN. A change of insulator within one group's values was 0.63 eV off, against 1.03 eV for predicting no change, but among the metal oxides alone it was hardly better than predicting no change. Barriers for electrons failed the same check (1.6 eV off, no better than no change), and oxynitrides, the interface's own dipole and the other properties are unchecked.", "properties": {"barrier for holes": {"bar": "missed, with an error in a change of 0.63 eV, where 0.5 was allowed and predicting no change gives 1.03", "least_change_taken_as_resolved": "0.65 eV"}}, "failed": {"barrier for electrons": "an error in a change of 1.63 eV, against a bar of 0.50 and 1.60 for predicting no change"}}, "known_limit": "Against 12 measured cases on GaN and SiC, ten of this method's conduction edges were within about 0.8 eV, as often high as low. MgO's was about 3 eV too low, and that of an oxide of Al and Ti 1.5 eV too high. So a change in the barrier for electrons between insulators was no better than predicting none.", "caveats": ["By our own rule, a cell is partly crystallised if its cations' strongest Bragg peak is over half a perfect crystal's. Glassy ones have 0.15 to 0.4 of it, and some lie between.", "The hybrid's gaps of these glasses can miss those of real films by about 2 eV either way. Silica's is 9.9 eV against a measured 8.9 (Afanas'ev and Stesmans, 2000), and MgO's barriers on GaN are 2.3 eV for holes and 0.1 for electrons, against a measured 1.2 and 2.8 (Supardan and colleagues, 2019)."], "quench_ps": 14.1, "partly_crystallised": false, "strongest_bragg_peak_of_the_cations": 0.263, "barriers_ev": {"electrons": -0.181, "holes": 1.26}, "r2scan_gap_at_one_k_point_ev": 1.176, "largest_force_left_ev_angstrom": 0.214, "structure_from_learned_potential": {"lattice_angstrom": [[9.228, 5.328, 0.0], [-9.228, 5.328, 0.0], [0.0, 0.0, 46.116]], "sites_fractional": [["Si", 0.0027, 0.5021, 0.5939], ["Si", 0.1687, 0.8333, 0.5962], ["Si", 0.0015, 0.0043, 0.5953], ["Si", 0.1651, 0.3362, 0.5937], ["Si", 0.3393, 0.6719, 0.5918], ["Si", 0.3309, 0.1654, 0.5935], ["Si", 0.503, 0.503, 0.5957], ["Si", 0.6675, 0.8403, 0.5958], ["Si", 0.5005, 0.0056, 0.5949], ["Si", 0.6664, 0.336, 0.5854], ["Si", 0.836, 0.6695, 0.5965], ["Si", 0.8336, 0.1731, 0.5955], ["C", 0.1677, 0.6686, 0.5803], ["C", 0.3325, 0.0002, 0.581], ["C", 0.1669, 0.1693, 0.5804], ["C", 0.3362, 0.5016, 0.5802], ["C", 0.5038, 0.8409, 0.5803], ["C", 0.4985, 0.334, 0.5801], ["C", 0.6696, 0.6709, 0.5823], ["C", 0.8345, 0.0053, 0.5817], ["C", 0.6671, 0.169, 0.58], ["C", 0.8354, 0.5035, 0.5811], ["C", 0.0016, 0.8348, 0.5822], ["C", 0.9989, 0.3356, 0.5803], ["Si", 0.1669, 0.6671, 0.5396], ["Si", 0.3323, 0.999, 0.5399], ["Si", 0.1661, 0.1667, 0.5397], ["Si", 0.334, 0.5002, 0.5396], ["Si", 0.5009, 0.8347, 0.5396], ["Si", 0.4987, 0.3334, 0.5387], ["Si", 0.6673, 0.6682, 0.5406], ["Si", 0.8338, 0.0009, 0.5404], ["Si", 0.6666, 0.1659, 0.5388], ["Si", 0.8346, 0.5016, 0.539], ["Si", 0.0002, 0.8338, 0.5406], ["Si", 0.0002, 0.3335, 0.5396], ["C", 0.1667, 0.5, 0.5261], ["C", 0.3333, 0.8333, 0.5261], ["C", 0.1667, 1.0, 0.5261], ["C", 0.3333, 0.3333, 0.5261], ["C", 0.5, 0.6667, 0.5261], ["C", 0.5, 0.1667, 0.5261], ["C", 0.6667, 0.5, 0.5261], ["C", 0.8333, 0.8333, 0.5261], ["C", 0.6667, 1.0, 0.5261], ["C", 0.8333, 0.3333, 0.5261], ["C", 0.0, 0.6667, 0.5261], ["C", 0.0, 0.1667, 0.5261], ["Si", 0.1667, 0.5, 0.485], ["Si", 0.3333, 0.8333, 0.485], ["Si", 0.1667, 1.0, 0.485], ["Si", 0.3333, 0.3333, 0.485], ["Si", 0.5, 0.6667, 0.485], ["Si", 0.5, 0.1667, 0.485], ["Si", 0.6667, 0.5, 0.485], ["Si", 0.8333, 0.8333, 0.485], ["Si", 0.6667, 1.0, 0.485], ["Si", 0.8333, 0.3333, 0.485], ["Si", 0.0, 0.6667, 0.485], ["Si", 0.0, 0.1667, 0.485], ["C", 0.1667, 0.6667, 0.4714], ["C", 0.3333, 0.0, 0.4714], ["C", 0.1667, 0.1667, 0.4714], ["C", 0.3333, 0.5, 0.4714], ["C", 0.5, 0.8333, 0.4714], ["C", 0.5, 0.3333, 0.4714], ["C", 0.6667, 0.6667, 0.4714], ["C", 0.8333, 0.0, 0.4714], ["C", 0.6667, 0.1667, 0.4714], ["C", 0.8333, 0.5, 0.4714], ["C", 0.0, 0.8333, 0.4714], ["C", 0.0, 0.3333, 0.4714], ["Si", 0.1667, 0.6667, 0.4304], ["Si", 0.3333, 0.0, 0.4304], ["Si", 0.1667, 0.1667, 0.4304], ["Si", 0.3333, 0.5, 0.4304], ["Si", 0.5, 0.8333, 0.4304], ["Si", 0.5, 0.3333, 0.4304], ["Si", 0.6667, 0.6667, 0.4304], ["Si", 0.8333, 0.0, 0.4304], ["Si", 0.6667, 0.1667, 0.4304], ["Si", 0.8333, 0.5, 0.4304], ["Si", 0.0, 0.8333, 0.4304], ["Si", 0.0, 0.3333, 0.4304], ["C", 1.0, 0.5, 0.4169], ["C", 0.1667, 0.8333, 0.4169], ["C", 0.0, 0.0, 0.4169], ["C", 0.1667, 0.3333, 0.4169], ["C", 0.3333, 0.6667, 0.4169], ["C", 0.3333, 0.1667, 0.4169], ["C", 0.5, 0.5, 0.4169], ["C", 0.6667, 0.8333, 0.4169], ["C", 0.5, 1.0, 0.4169], ["C", 0.6667, 0.3333, 0.4169], ["C", 0.8333, 0.6667, 0.4169], ["C", 0.8333, 0.1667, 0.4169], ["Si", 1.0, 0.5, 0.3758], ["Si", 0.1667, 0.8333, 0.3758], ["Si", 0.0, 0.0, 0.3758], ["Si", 0.1667, 0.3333, 0.3758], ["Si", 0.3333, 0.6667, 0.3758], ["Si", 0.3333, 0.1667, 0.3758], ["Si", 0.5, 0.5, 0.3758], ["Si", 0.6667, 0.8333, 0.3758], ["Si", 0.5, 1.0, 0.3758], ["Si", 0.6667, 0.3333, 0.3758], ["Si", 0.8333, 0.6667, 0.3758], ["Si", 0.8333, 0.1667, 0.3758], ["C", 0.1667, 0.6667, 0.3622], ["C", 0.3333, 0.0, 0.3622], ["C", 0.1667, 0.1667, 0.3622], ["C", 0.3333, 0.5, 0.3622], ["C", 0.5, 0.8333, 0.3622], ["C", 0.5, 0.3333, 0.3622], ["C", 0.6667, 0.6667, 0.3622], ["C", 0.8333, 0.0, 0.3622], ["C", 0.6667, 0.1667, 0.3622], ["C", 0.8333, 0.5, 0.3622], ["C", 0.0, 0.8333, 0.3622], ["C", 0.0, 0.3333, 0.3622], ["H", 0.1667, 0.6667, 0.339], ["H", 0.3333, 0.0, 0.339], ["H", 0.1667, 0.1667, 0.339], ["H", 0.3333, 0.5, 0.339], ["H", 0.5, 0.8333, 0.339], ["H", 0.5, 0.3333, 0.339], ["H", 0.6667, 0.6667, 0.339], ["H", 0.8333, 0.0, 0.339], ["H", 0.6667, 0.1667, 0.339], ["H", 0.8333, 0.5, 0.339], ["H", 0.0, 0.8333, 0.339], ["H", 0.0, 0.3333, 0.339], ["Si", 0.0004, 0.4995, 0.9987], ["Si", 0.1672, 0.829, 0.9991], ["Si", 0.9959, 0.9993, 0.9988], ["Si", 0.1663, 0.3324, 1.0], ["Si", 0.3331, 0.6647, 0.0013], ["Si", 0.3257, 0.162, 0.9994], ["Si", 0.498, 0.4965, 0.0001], ["Si", 0.6645, 0.8337, 0.002], ["Si", 0.4982, 0.0001, 0.9998], ["Si", 0.6704, 0.3351, 0.9993], ["Si", 0.8333, 0.6647, 0.9985], ["Si", 0.8322, 0.1664, 0.0007], ["C", 0.1662, 0.6644, 0.0137], ["C", 0.3316, 0.9981, 0.013], ["C", 0.163, 0.1646, 0.0138], ["C", 0.3333, 0.4981, 0.014], ["C", 0.4977, 0.8339, 0.0142], ["C", 0.4988, 0.33, 0.0125], ["C", 0.6658, 0.665, 0.0129], ["C", 0.8313, 0.9999, 0.0143], ["C", 0.6656, 0.1662, 0.0132], ["C", 0.8343, 0.5003, 0.0133], ["C", 0.0, 0.8326, 0.0121], ["C", 0.9985, 0.3322, 0.0132], ["Si", 0.1661, 0.6662, 0.0545], ["Si", 0.3328, 0.9995, 0.0543], ["Si", 0.1659, 0.1661, 0.0544], ["Si", 0.3332, 0.4993, 0.0548], ["Si", 0.4994, 0.8338, 0.055], ["Si", 0.4998, 0.3327, 0.0541], ["Si", 0.6668, 0.6661, 0.0544], ["Si", 0.8335, 0.0004, 0.0549], ["Si", 0.6665, 0.1667, 0.0545], ["Si", 0.8337, 0.5003, 0.0542], ["Si", 0.0001, 0.8332, 0.0538], ["Si", 0.9996, 0.3331, 0.0544], ["C", 0.1667, 0.5, 0.0681], ["C", 0.3333, 0.8333, 0.0681], ["C", 0.1667, 1.0, 0.0681], ["C", 0.3333, 0.3333, 0.0681], ["C", 0.5, 0.6667, 0.0681], ["C", 0.5, 0.1667, 0.0681], ["C", 0.6667, 0.5, 0.0681], ["C", 0.8333, 0.8333, 0.0681], ["C", 0.6667, 1.0, 0.0681], ["C", 0.8333, 0.3333, 0.0681], ["C", 0.0, 0.6667, 0.0681], ["C", 0.0, 0.1667, 0.0681], ["Si", 0.1667, 0.5, 0.1092], ["Si", 0.3333, 0.8333, 0.1092], ["Si", 0.1667, 1.0, 0.1092], ["Si", 0.3333, 0.3333, 0.1092], ["Si", 0.5, 0.6667, 0.1092], ["Si", 0.5, 0.1667, 0.1092], ["Si", 0.6667, 0.5, 0.1092], ["Si", 0.8333, 0.8333, 0.1092], ["Si", 0.6667, 1.0, 0.1092], ["Si", 0.8333, 0.3333, 0.1092], ["Si", 0.0, 0.6667, 0.1092], ["Si", 0.0, 0.1667, 0.1092], ["C", 0.1667, 0.6667, 0.1229], ["C", 0.3333, 0.0, 0.1229], ["C", 0.1667, 0.1667, 0.1229], ["C", 0.3333, 0.5, 0.1229], ["C", 0.5, 0.8333, 0.1229], ["C", 0.5, 0.3333, 0.1229], ["C", 0.6667, 0.6667, 0.1229], ["C", 0.8333, 0.0, 0.1229], ["C", 0.6667, 0.1667, 0.1229], ["C", 0.8333, 0.5, 0.1229], ["C", 0.0, 0.8333, 0.1229], ["C", 0.0, 0.3333, 0.1229], ["Si", 0.1667, 0.6667, 0.1638], ["Si", 0.3333, 0.0, 0.1638], ["Si", 0.1667, 0.1667, 0.1638], ["Si", 0.3333, 0.5, 0.1638], ["Si", 0.5, 0.8333, 0.1638], ["Si", 0.5, 0.3333, 0.1638], ["Si", 0.6667, 0.6667, 0.1638], ["Si", 0.8333, 0.0, 0.1638], ["Si", 0.6667, 0.1667, 0.1638], ["Si", 0.8333, 0.5, 0.1638], ["Si", 0.0, 0.8333, 0.1638], ["Si", 0.0, 0.3333, 0.1638], ["C", 1.0, 0.5, 0.1773], ["C", 0.1667, 0.8333, 0.1773], ["C", 0.0, 0.0, 0.1773], ["C", 0.1667, 0.3333, 0.1773], ["C", 0.3333, 0.6667, 0.1773], ["C", 0.3333, 0.1667, 0.1773], ["C", 0.5, 0.5, 0.1773], ["C", 0.6667, 0.8333, 0.1773], ["C", 0.5, 1.0, 0.1773], ["C", 0.6667, 0.3333, 0.1773], ["C", 0.8333, 0.6667, 0.1773], ["C", 0.8333, 0.1667, 0.1773], ["Si", 1.0, 0.5, 0.2184], ["Si", 0.1667, 0.8333, 0.2184], ["Si", 0.0, 0.0, 0.2184], ["Si", 0.1667, 0.3333, 0.2184], ["Si", 0.3333, 0.6667, 0.2184], ["Si", 0.3333, 0.1667, 0.2184], ["Si", 0.5, 0.5, 0.2184], ["Si", 0.6667, 0.8333, 0.2184], ["Si", 0.5, 1.0, 0.2184], ["Si", 0.6667, 0.3333, 0.2184], ["Si", 0.8333, 0.6667, 0.2184], ["Si", 0.8333, 0.1667, 0.2184], ["C", 0.1667, 0.6667, 0.2321], ["C", 0.3333, 0.0, 0.2321], ["C", 0.1667, 0.1667, 0.2321], ["C", 0.3333, 0.5, 0.2321], ["C", 0.5, 0.8333, 0.2321], ["C", 0.5, 0.3333, 0.2321], ["C", 0.6667, 0.6667, 0.2321], ["C", 0.8333, 0.0, 0.2321], ["C", 0.6667, 0.1667, 0.2321], ["C", 0.8333, 0.5, 0.2321], ["C", 0.0, 0.8333, 0.2321], ["C", 0.0, 0.3333, 0.2321], ["H", 0.1667, 0.6667, 0.2553], ["H", 0.3333, 0.0, 0.2553], ["H", 0.1667, 0.1667, 0.2553], ["H", 0.3333, 0.5, 0.2553], ["H", 0.5, 0.8333, 0.2553], ["H", 0.5, 0.3333, 0.2553], ["H", 0.6667, 0.6667, 0.2553], ["H", 0.8333, 0.0, 0.2553], ["H", 0.6667, 0.1667, 0.2553], ["H", 0.8333, 0.5, 0.2553], ["H", 0.0, 0.8333, 0.2553], ["H", 0.0, 0.3333, 0.2553], ["O", 0.391, 0.8875, 0.728], ["N", 0.6583, 0.0422, 0.8473], ["Ga", 0.8995, 0.3109, 0.7976], ["Ga", 0.1196, 0.1317, 0.7529], ["O", 0.9639, 0.6847, 0.8413], ["Ga", 0.6649, 0.9983, 0.947], ["O", 0.4893, 0.4924, 0.9639], ["La", 0.2088, 0.6904, 0.7543], ["O", 0.5025, 0.8169, 0.7811], ["O", 0.0979, 0.6328, 0.9011], ["La", 0.1742, 0.995, 0.6656], ["La", 0.9772, 0.6007, 0.6774], ["O", 0.8165, 0.8676, 0.813], ["O", 0.8219, 0.1873, 0.6303], ["O", 0.075, 0.4138, 0.8156], ["O", 0.582, 0.7317, 0.8624], ["O", 0.663, 0.847, 0.6311], ["N", 0.3138, 0.1827, 0.7375], ["O", 0.8402, 0.6538, 0.6318], ["Ga", 0.6533, 0.2232, 0.8534], ["O", 0.4684, 0.0916, 0.7729], ["N", 0.6619, 0.9535, 0.9079], ["O", 0.876, 0.7382, 0.9074], ["O", 0.3439, 0.6767, 0.627], ["O", 0.6634, 0.5567, 0.8345], ["Ga", 0.4193, 0.0805, 0.7295], ["O", 0.34, 0.0148, 0.9115], ["Ga", 0.7924, 0.0212, 0.824], ["Ga", 0.8125, 0.5418, 0.8196], ["La", 0.4464, 0.9493, 0.812], ["O", 0.9099, 0.0644, 0.8576], ["O", 0.3123, 0.1502, 0.9642], ["N", 0.2152, 0.6162, 0.6793], ["Ga", 0.3213, 0.4914, 0.9469], ["O", 0.0224, 0.6451, 0.7249], ["O", 0.3863, 0.4664, 0.8118], ["O", 0.5705, 0.4844, 0.7577], ["Ga", 0.3313, 0.0209, 0.8713], ["La", 0.4263, 0.2757, 0.7889], ["O", 0.1353, 0.0032, 0.8733], ["O", 0.2333, 0.2405, 0.6785], ["La", 0.6011, 0.6735, 0.792], ["La", 0.832, 0.7889, 0.863], ["O", 0.2013, 0.7821, 0.8002], ["Ga", 0.1893, 0.3274, 0.8155], ["Ga", 0.8064, 0.1192, 0.8869], ["O", 0.6752, 0.024, 0.6861], ["N", 0.5064, 0.4863, 0.6323], ["Ga", 0.0097, 0.1783, 0.9474], ["La", 0.1377, 0.6251, 0.8522], ["Ga", 0.8905, 0.9129, 0.7241], ["La", 0.6579, 0.6822, 0.931], ["La", 0.6475, 0.996, 0.7436], ["La", 0.0409, 0.8771, 0.7977], ["La", 0.0869, 0.9214, 0.9312], ["Ga", 0.6111, 0.6044, 0.7249], ["Ga", 0.0917, 0.1502, 0.8748], ["O", 0.1757, 0.8329, 0.6319], ["La", 0.8752, 0.5073, 0.926], ["N", 0.9834, 0.0046, 0.962], ["Ga", 0.9895, 0.3149, 0.7279], ["O", 0.62, 0.2144, 0.7232], ["O", 0.8579, 0.6281, 0.784], ["N", 0.1629, 0.1657, 0.7935], ["La", 0.4932, 0.2414, 0.9323], ["O", 0.0101, 0.5086, 0.6295], ["O", 0.5104, 0.0259, 0.6297], ["N", 0.4607, 0.1863, 0.8481], ["N", 0.1671, 0.3364, 0.9628], ["O", 0.3911, 0.5769, 0.9119], ["O", 0.6575, 0.8413, 0.9664], ["Ga", 0.3539, 0.317, 0.7101], ["O", 0.031, 0.9234, 0.7501], ["O", 0.7787, 0.2821, 0.8861], ["O", 0.2074, 0.3186, 0.8569], ["O", 0.8282, 0.6596, 0.963], ["O", 0.3404, 0.6597, 0.9657], ["O", 0.0019, 0.503, 0.9637], ["O", 0.7744, 0.3515, 0.8205], ["O", 0.404, 0.0591, 0.6844], ["O", 0.8006, 0.1166, 0.7906], ["O", 0.9937, 0.1739, 0.907], ["La", 0.6776, 0.6779, 0.6611], ["O", 0.0082, 0.0128, 0.6305], ["Ga", 0.1817, 0.5171, 0.6438], ["La", 0.6522, 0.219, 0.6731], ["N", 0.972, 0.1303, 0.7276], ["O", 0.9276, 0.3769, 0.7603], ["O", 0.5067, 0.0025, 0.9633], ["O", 0.9045, 0.3505, 0.6946], ["O", 0.8287, 0.1609, 0.9633], ["La", 0.9253, 0.1189, 0.6665], ["Ga", 0.5416, 0.8773, 0.8728], ["Ga", 0.2892, 0.5345, 0.7026], ["O", 0.681, 0.3372, 0.9637], ["O", 0.3289, 0.171, 0.6289], ["O", 0.1865, 0.4558, 0.7354], ["N", 0.161, 0.3414, 0.6311], ["N", 0.3485, 0.8425, 0.8648], ["Ga", 0.3287, 0.3384, 0.6444], ["O", 0.929, 0.8939, 0.6854], ["La", 0.3116, 0.7775, 0.925], ["O", 0.1765, 0.8215, 0.9635], ["La", 0.7854, 0.4667, 0.7431], ["La", 0.4614, 0.4695, 0.8663], ["La", 0.4405, 0.8589, 0.6664], ["N", 0.4496, 0.5125, 0.6997], ["N", 0.6958, 0.7967, 0.7354], ["O", 0.6027, 0.4608, 0.9053], ["O", 0.7326, 0.5511, 0.6998]]}, "structure_after_r2scan": {"lattice_angstrom": [[9.228, 5.328, 0.0], [-9.228, 5.328, 0.0], [0.0, 0.0, 46.116]], "sites_fractional": [["Si", 0.002, 0.5015, 0.5943], ["Si", 0.1676, 0.8322, 0.5962], ["Si", 0.0022, 0.0021, 0.5954], ["Si", 0.1649, 0.3356, 0.5941], ["Si", 0.3371, 0.67, 0.5923], ["Si", 0.3321, 0.1661, 0.5933], ["Si", 0.502, 0.503, 0.5953], ["Si", 0.6667, 0.8375, 0.5959], ["Si", 0.5, 0.0042, 0.5952], ["Si", 0.6659, 0.3347, 0.5862], ["Si", 0.8355, 0.6685, 0.5957], ["Si", 0.8337, 0.1717, 0.5958], ["C", 0.1669, 0.6678, 0.5805], ["C", 0.3324, 0.9998, 0.5812], ["C", 0.1668, 0.1687, 0.5805], ["C", 0.335, 0.5012, 0.5801], ["C", 0.5027, 0.8388, 0.5807], ["C", 0.4992, 0.3344, 0.5799], ["C", 0.6692, 0.6701, 0.5818], ["C", 0.8344, 0.0038, 0.5821], ["C", 0.667, 0.168, 0.5804], ["C", 0.8349, 0.502, 0.581], ["C", 0.0015, 0.834, 0.5818], ["C", 0.9985, 0.3349, 0.5806], ["Si", 0.1667, 0.6669, 0.5398], ["Si", 0.3322, 0.9989, 0.5401], ["Si", 0.166, 0.1666, 0.5399], ["Si", 0.3338, 0.5002, 0.5397], ["Si", 0.5005, 0.8343, 0.5399], ["Si", 0.4991, 0.3334, 0.5387], ["Si", 0.6671, 0.668, 0.5405], ["Si", 0.8339, 0.0007, 0.5406], ["Si", 0.6666, 0.1659, 0.5389], ["Si", 0.8343, 0.5009, 0.539], ["Si", 0.0003, 0.8338, 0.5405], ["Si", 0.0001, 0.3334, 0.5398], ["C", 0.1667, 0.5, 0.5261], ["C", 0.3333, 0.8333, 0.5261], ["C", 0.1667, 1.0, 0.5261], ["C", 0.3333, 0.3333, 0.5261], ["C", 0.5, 0.6667, 0.5261], ["C", 0.5, 0.1667, 0.5261], ["C", 0.6667, 0.5, 0.5261], ["C", 0.8333, 0.8333, 0.5261], ["C", 0.6667, 1.0, 0.5261], ["C", 0.8333, 0.3333, 0.5261], ["C", 0.0, 0.6667, 0.5261], ["C", 0.0, 0.1667, 0.5261], ["Si", 0.1667, 0.5, 0.485], ["Si", 0.3333, 0.8333, 0.485], ["Si", 0.1667, 1.0, 0.485], ["Si", 0.3333, 0.3333, 0.485], ["Si", 0.5, 0.6667, 0.485], ["Si", 0.5, 0.1667, 0.485], ["Si", 0.6667, 0.5, 0.485], ["Si", 0.8333, 0.8333, 0.485], ["Si", 0.6667, 1.0, 0.485], ["Si", 0.8333, 0.3333, 0.485], ["Si", 0.0, 0.6667, 0.485], ["Si", 0.0, 0.1667, 0.485], ["C", 0.1667, 0.6667, 0.4714], ["C", 0.3333, 0.0, 0.4714], ["C", 0.1667, 0.1667, 0.4714], ["C", 0.3333, 0.5, 0.4714], ["C", 0.5, 0.8333, 0.4714], ["C", 0.5, 0.3333, 0.4714], ["C", 0.6667, 0.6667, 0.4714], ["C", 0.8333, 0.0, 0.4714], ["C", 0.6667, 0.1667, 0.4714], ["C", 0.8333, 0.5, 0.4714], ["C", 0.0, 0.8333, 0.4714], ["C", 0.0, 0.3333, 0.4714], ["Si", 0.1667, 0.6667, 0.4304], ["Si", 0.3333, 0.0, 0.4304], ["Si", 0.1667, 0.1667, 0.4304], ["Si", 0.3333, 0.5, 0.4304], ["Si", 0.5, 0.8333, 0.4304], ["Si", 0.5, 0.3333, 0.4304], ["Si", 0.6667, 0.6667, 0.4304], ["Si", 0.8333, 0.0, 0.4304], ["Si", 0.6667, 0.1667, 0.4304], ["Si", 0.8333, 0.5, 0.4304], ["Si", 0.0, 0.8333, 0.4304], ["Si", 0.0, 0.3333, 0.4304], ["C", 1.0, 0.5, 0.4169], ["C", 0.1667, 0.8333, 0.4169], ["C", 0.0, 0.0, 0.4169], ["C", 0.1667, 0.3333, 0.4169], ["C", 0.3333, 0.6667, 0.4169], ["C", 0.3333, 0.1667, 0.4169], ["C", 0.5, 0.5, 0.4169], ["C", 0.6667, 0.8333, 0.4169], ["C", 0.5, 1.0, 0.4169], ["C", 0.6667, 0.3333, 0.4169], ["C", 0.8333, 0.6667, 0.4169], ["C", 0.8333, 0.1667, 0.4169], ["Si", 1.0, 0.5, 0.3758], ["Si", 0.1667, 0.8333, 0.3758], ["Si", 0.0, 0.0, 0.3758], ["Si", 0.1667, 0.3333, 0.3758], ["Si", 0.3333, 0.6667, 0.3758], ["Si", 0.3333, 0.1667, 0.3758], ["Si", 0.5, 0.5, 0.3758], ["Si", 0.6667, 0.8333, 0.3758], ["Si", 0.5, 1.0, 0.3758], ["Si", 0.6667, 0.3333, 0.3758], ["Si", 0.8333, 0.6667, 0.3758], ["Si", 0.8333, 0.1667, 0.3758], ["C", 0.1667, 0.6667, 0.3622], ["C", 0.3333, 0.0, 0.3622], ["C", 0.1667, 0.1667, 0.3622], ["C", 0.3333, 0.5, 0.3622], ["C", 0.5, 0.8333, 0.3622], ["C", 0.5, 0.3333, 0.3622], ["C", 0.6667, 0.6667, 0.3622], ["C", 0.8333, 0.0, 0.3622], ["C", 0.6667, 0.1667, 0.3622], ["C", 0.8333, 0.5, 0.3622], ["C", 0.0, 0.8333, 0.3622], ["C", 0.0, 0.3333, 0.3622], ["H", 0.1667, 0.6667, 0.339], ["H", 0.3333, 0.0, 0.339], ["H", 0.1667, 0.1667, 0.339], ["H", 0.3333, 0.5, 0.339], ["H", 0.5, 0.8333, 0.339], ["H", 0.5, 0.3333, 0.339], ["H", 0.6667, 0.6667, 0.339], ["H", 0.8333, 0.0, 0.339], ["H", 0.6667, 0.1667, 0.339], ["H", 0.8333, 0.5, 0.339], ["H", 0.0, 0.8333, 0.339], ["H", 0.0, 0.3333, 0.339], ["Si", 0.9998, 0.4985, 0.9996], ["Si", 0.1674, 0.8282, 0.9992], ["Si", 0.9965, 0.9977, 0.9992], ["Si", 0.1655, 0.3315, 0.0001], ["Si", 0.3329, 0.6637, 0.0015], ["Si", 0.3269, 0.162, 0.9994], ["Si", 0.4983, 0.4968, 0.0002], ["Si", 0.6646, 0.832, 0.0018], ["Si", 0.4988, 0.9987, 0.9999], ["Si", 0.6701, 0.3336, 0.9998], ["Si", 0.8324, 0.6635, 0.9987], ["Si", 0.8328, 0.1654, 0.0007], ["C", 0.1665, 0.6639, 0.0138], ["C", 0.3323, 0.9976, 0.0129], ["C", 0.1639, 0.1643, 0.0138], ["C", 0.3329, 0.4972, 0.0141], ["C", 0.4981, 0.8327, 0.0141], ["C", 0.499, 0.3299, 0.0125], ["C", 0.6658, 0.6645, 0.0131], ["C", 0.8313, 0.9986, 0.0142], ["C", 0.6661, 0.1649, 0.0132], ["C", 0.8336, 0.4995, 0.0136], ["C", 1.0, 0.8309, 0.0123], ["C", 0.9983, 0.3311, 0.0135], ["Si", 0.1663, 0.6662, 0.0545], ["Si", 0.333, 0.9994, 0.0542], ["Si", 0.1661, 0.1661, 0.0544], ["Si", 0.333, 0.499, 0.0548], ["Si", 0.4994, 0.8335, 0.0549], ["Si", 0.4997, 0.3327, 0.0541], ["Si", 0.6667, 0.666, 0.0544], ["Si", 0.8333, 0.0001, 0.0548], ["Si", 0.6666, 0.1663, 0.0545], ["Si", 0.8335, 0.5002, 0.0543], ["Si", 0.0001, 0.8328, 0.0538], ["Si", 0.9994, 0.3327, 0.0545], ["C", 0.1667, 0.5, 0.0681], ["C", 0.3333, 0.8333, 0.0681], ["C", 0.1667, 1.0, 0.0681], ["C", 0.3333, 0.3333, 0.0681], ["C", 0.5, 0.6667, 0.0681], ["C", 0.5, 0.1667, 0.0681], ["C", 0.6667, 0.5, 0.0681], ["C", 0.8333, 0.8333, 0.0681], ["C", 0.6667, 1.0, 0.0681], ["C", 0.8333, 0.3333, 0.0681], ["C", 0.0, 0.6667, 0.0681], ["C", 0.0, 0.1667, 0.0681], ["Si", 0.1667, 0.5, 0.1092], ["Si", 0.3333, 0.8333, 0.1092], ["Si", 0.1667, 1.0, 0.1092], ["Si", 0.3333, 0.3333, 0.1092], ["Si", 0.5, 0.6667, 0.1092], ["Si", 0.5, 0.1667, 0.1092], ["Si", 0.6667, 0.5, 0.1092], ["Si", 0.8333, 0.8333, 0.1092], ["Si", 0.6667, 1.0, 0.1092], ["Si", 0.8333, 0.3333, 0.1092], ["Si", 0.0, 0.6667, 0.1092], ["Si", 0.0, 0.1667, 0.1092], ["C", 0.1667, 0.6667, 0.1229], ["C", 0.3333, 0.0, 0.1229], ["C", 0.1667, 0.1667, 0.1229], ["C", 0.3333, 0.5, 0.1229], ["C", 0.5, 0.8333, 0.1229], ["C", 0.5, 0.3333, 0.1229], ["C", 0.6667, 0.6667, 0.1229], ["C", 0.8333, 0.0, 0.1229], ["C", 0.6667, 0.1667, 0.1229], ["C", 0.8333, 0.5, 0.1229], ["C", 0.0, 0.8333, 0.1229], ["C", 0.0, 0.3333, 0.1229], ["Si", 0.1667, 0.6667, 0.1638], ["Si", 0.3333, 0.0, 0.1638], ["Si", 0.1667, 0.1667, 0.1638], ["Si", 0.3333, 0.5, 0.1638], ["Si", 0.5, 0.8333, 0.1638], ["Si", 0.5, 0.3333, 0.1638], ["Si", 0.6667, 0.6667, 0.1638], ["Si", 0.8333, 0.0, 0.1638], ["Si", 0.6667, 0.1667, 0.1638], ["Si", 0.8333, 0.5, 0.1638], ["Si", 0.0, 0.8333, 0.1638], ["Si", 0.0, 0.3333, 0.1638], ["C", 1.0, 0.5, 0.1773], ["C", 0.1667, 0.8333, 0.1773], ["C", 0.0, 0.0, 0.1773], ["C", 0.1667, 0.3333, 0.1773], ["C", 0.3333, 0.6667, 0.1773], ["C", 0.3333, 0.1667, 0.1773], ["C", 0.5, 0.5, 0.1773], ["C", 0.6667, 0.8333, 0.1773], ["C", 0.5, 1.0, 0.1773], ["C", 0.6667, 0.3333, 0.1773], ["C", 0.8333, 0.6667, 0.1773], ["C", 0.8333, 0.1667, 0.1773], ["Si", 1.0, 0.5, 0.2184], ["Si", 0.1667, 0.8333, 0.2184], ["Si", 0.0, 0.0, 0.2184], ["Si", 0.1667, 0.3333, 0.2184], ["Si", 0.3333, 0.6667, 0.2184], ["Si", 0.3333, 0.1667, 0.2184], ["Si", 0.5, 0.5, 0.2184], ["Si", 0.6667, 0.8333, 0.2184], ["Si", 0.5, 1.0, 0.2184], ["Si", 0.6667, 0.3333, 0.2184], ["Si", 0.8333, 0.6667, 0.2184], ["Si", 0.8333, 0.1667, 0.2184], ["C", 0.1667, 0.6667, 0.2321], ["C", 0.3333, 0.0, 0.2321], ["C", 0.1667, 0.1667, 0.2321], ["C", 0.3333, 0.5, 0.2321], ["C", 0.5, 0.8333, 0.2321], ["C", 0.5, 0.3333, 0.2321], ["C", 0.6667, 0.6667, 0.2321], ["C", 0.8333, 0.0, 0.2321], ["C", 0.6667, 0.1667, 0.2321], ["C", 0.8333, 0.5, 0.2321], ["C", 0.0, 0.8333, 0.2321], ["C", 0.0, 0.3333, 0.2321], ["H", 0.1667, 0.6667, 0.2553], ["H", 0.3333, 0.0, 0.2553], ["H", 0.1667, 0.1667, 0.2553], ["H", 0.3333, 0.5, 0.2553], ["H", 0.5, 0.8333, 0.2553], ["H", 0.5, 0.3333, 0.2553], ["H", 0.6667, 0.6667, 0.2553], ["H", 0.8333, 0.0, 0.2553], ["H", 0.6667, 0.1667, 0.2553], ["H", 0.8333, 0.5, 0.2553], ["H", 0.0, 0.8333, 0.2553], ["H", 0.0, 0.3333, 0.2553], ["O", 0.4082, 0.8668, 0.7257], ["N", 0.657, 0.0042, 0.8442], ["Ga", 0.92, 0.288, 0.7957], ["Ga", 0.1301, 0.0989, 0.7537], ["O", 0.9797, 0.6453, 0.841], ["Ga", 0.6677, 0.9964, 0.9471], ["O", 0.4901, 0.4961, 0.964], ["La", 0.2177, 0.6651, 0.7486], ["O", 0.5339, 0.7953, 0.7802], ["O", 0.0959, 0.6145, 0.903], ["La", 0.2013, 0.0044, 0.6655], ["La", 0.9828, 0.6233, 0.6759], ["O", 0.8293, 0.8424, 0.8122], ["O", 0.8242, 0.1834, 0.6309], ["O", 0.0824, 0.3796, 0.818], ["O", 0.6095, 0.7149, 0.8694], ["O", 0.661, 0.8378, 0.6314], ["N", 0.3198, 0.1594, 0.7365], ["O", 0.8391, 0.6532, 0.6309], ["Ga", 0.6589, 0.1882, 0.8489], ["O", 0.4536, 0.0495, 0.7729], ["N", 0.6621, 0.9507, 0.9082], ["O", 0.8777, 0.7325, 0.9078], ["O", 0.3375, 0.6709, 0.6275], ["O", 0.6805, 0.5341, 0.8348], ["Ga", 0.4317, 0.0619, 0.7298], ["O", 0.3386, 0.0041, 0.9098], ["Ga", 0.7986, 0.9926, 0.8218], ["Ga", 0.8246, 0.5114, 0.819], ["La", 0.4441, 0.903, 0.8097], ["O", 0.9143, 0.0443, 0.8566], ["O", 0.3163, 0.1509, 0.964], ["N", 0.2197, 0.6101, 0.6812], ["Ga", 0.3211, 0.4877, 0.9471], ["O", 0.0205, 0.6237, 0.7247], ["O", 0.4023, 0.4454, 0.8113], ["O", 0.5829, 0.4506, 0.7552], ["Ga", 0.3359, 0.9956, 0.8694], ["La", 0.4382, 0.2453, 0.7888], ["O", 0.1359, 0.9755, 0.8704], ["O", 0.2264, 0.2341, 0.6785], ["La", 0.6245, 0.6432, 0.7887], ["La", 0.8558, 0.7674, 0.8612], ["O", 0.206, 0.7422, 0.7942], ["Ga", 0.2056, 0.3034, 0.8155], ["Ga", 0.8171, 0.1011, 0.8859], ["O", 0.6867, 0.0032, 0.6858], ["N", 0.5033, 0.4904, 0.6319], ["Ga", 0.0129, 0.1734, 0.9472], ["La", 0.1403, 0.5768, 0.8572], ["Ga", 0.9104, 0.8772, 0.7229], ["La", 0.6537, 0.6809, 0.929], ["La", 0.6672, 0.966, 0.7409], ["La", 0.0554, 0.844, 0.7968], ["La", 0.0867, 0.9191, 0.9315], ["Ga", 0.6242, 0.5647, 0.7218], ["Ga", 0.0975, 0.1268, 0.8725], ["O", 0.1731, 0.8303, 0.632], ["La", 0.8718, 0.5067, 0.9283], ["N", 0.9858, 0.0011, 0.9624], ["Ga", 0.0075, 0.2785, 0.727], ["O", 0.6386, 0.1883, 0.7267], ["O", 0.8572, 0.6017, 0.7839], ["N", 0.1751, 0.1382, 0.7943], ["La", 0.4961, 0.2237, 0.9325], ["O", 0.0073, 0.5069, 0.6302], ["O", 0.5102, 0.0227, 0.6301], ["N", 0.4662, 0.1542, 0.8449], ["N", 0.164, 0.3357, 0.9628], ["O", 0.3875, 0.5713, 0.9118], ["O", 0.6578, 0.8379, 0.9661], ["Ga", 0.3336, 0.3041, 0.7133], ["O", 0.0474, 0.892, 0.7504], ["O", 0.7954, 0.2631, 0.8798], ["O", 0.2253, 0.2986, 0.8574], ["O", 0.8257, 0.6572, 0.9632], ["O", 0.3411, 0.6576, 0.9658], ["O", 0.0005, 0.5009, 0.9646], ["O", 0.7781, 0.3198, 0.8153], ["O", 0.4239, 0.055, 0.6856], ["O", 0.8183, 0.0949, 0.7885], ["O", 0.0033, 0.1514, 0.9064], ["La", 0.6786, 0.6708, 0.6606], ["O", 0.0108, 0.0067, 0.6307], ["Ga", 0.1758, 0.5128, 0.6448], ["La", 0.6728, 0.2143, 0.6752], ["N", 0.9764, 0.0887, 0.7284], ["O", 0.9736, 0.3688, 0.7591], ["O", 0.5087, 0.0014, 0.9632], ["O", 0.92, 0.3123, 0.6949], ["O", 0.8315, 0.1584, 0.9632], ["La", 0.9373, 0.1165, 0.6653], ["Ga", 0.5501, 0.855, 0.8728], ["Ga", 0.3083, 0.5244, 0.6982], ["O", 0.6804, 0.3337, 0.9642], ["O", 0.3355, 0.1766, 0.6288], ["O", 0.2142, 0.3973, 0.729], ["N", 0.1608, 0.3397, 0.6315], ["N", 0.3518, 0.8121, 0.8655], ["Ga", 0.3301, 0.3397, 0.6452], ["O", 0.9608, 0.844, 0.6858], ["La", 0.3131, 0.7708, 0.925], ["O", 0.1762, 0.821, 0.9635], ["La", 0.8045, 0.4377, 0.7429], ["La", 0.4798, 0.4533, 0.8653], ["La", 0.4516, 0.8531, 0.6659], ["N", 0.4627, 0.4933, 0.6971], ["N", 0.7129, 0.7598, 0.7315], ["O", 0.6045, 0.4442, 0.9064], ["O", 0.7379, 0.5027, 0.6965]]}, "definitions": "The barrier for holes is the channel's valence edge less the insulator's, and that for electrons is the insulator's conduction edge less the channel's. By our own rule, the glass's valence edge passes over one filled level for every 20 anions, which in oxides usually puts it 0.2 to 0.7 eV under the highest, and with nitrogen can put it further. Its conduction edge passes over up to as many empty levels that are spread over fewer than ten atoms.", "run_times": ["r²SCAN and HSE06 on the channel's crystal (8 atoms): 8 s on 16 vCPUs (Intel Xeon).", "melt, quench and vibrations of the glass with PET-MAD, 6 runs (104 atoms): 1,537 to 4,148 s each on 4 vCPUs (AMD EPYC).", "r²SCAN relaxation of the glass in the DFT code, 6 runs (104 atoms): 262 to 788 s each on 16 vCPUs (Intel Xeon).", "levels of the glass in the DFT code, once with HSE06 and twice with dielectric-dependent PBE0, 6 runs (104 atoms): 551 to 705 s each on 16 vCPUs (Intel Xeon).", "melt and quench of the insulator on the channel with PET-MAD, 10 runs (278 atoms): 1,069 to 2,446 s each on 16 vCPUs (AMD EPYC).", "r²SCAN relaxation of the stack in the DFT code, 10 runs (374 atoms): 213 to 881 s each on 16 vCPUs (Intel Xeon)."]}